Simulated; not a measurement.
{"formula": "Sc2VO4(AsO4)", "space_group": "I-4m2", "property": "Pockels effect", "method": {"name": "r²SCAN perturbation theory for χ⁽²⁾, the Raman tensors, the Born charges and the vibrations at Γ, in a clamped cell at 0 K and at low optical frequency", "program": "The DFT code, with our own scripts for combining those by Veithen, Gonze and Ghosez's formula", "known_error": "In our tests on ten bulk crystals with gaps over 1.5 eV in r²SCAN, a main entry was typically 16% from the measured one and 0.6 to 1.3 times it, but three or four times off against films of AlN and GaN, and other entries were rougher."}, "notes": ["r is in Voigt's notation, with x, y and z along a, b and c. Symmetry gives the entries that aren't listed, and all change sign in the inverted crystal.", "Each largest value is over all polarisations of the light and directions of the field. The field's sense, which isn't given, is the one that makes r positive, and its parts' signs follow that.", "A field E changes the refractive index n by −n³rE/2.", "The remaining notes are on the crystal's structure and ground state.", "In our tests on thirteen oxides of pentavalent V, the gap in r²SCAN was from 13% narrower than the measured one to 30% wider, and more often wider."], "structure": {"cell": {"a": 6.753, "c": 6.119}, "sites": [["Sc", "2a", 0, 0, 0], ["Sc", "2c", 0, 0.5, 0.25], ["V", "2b", 0, 0, 0.5], ["As", "2d", 0, 0.5, 0.75], ["O", "8i", 0.1915, 0, 0.6806], ["O", "8i", 0.3123, 0, 0.0687]], "relaxed_in": "r²SCAN", "starting_structure": "a calculated one, made by putting other elements into a structure from the Materials Project or the Crystallography Open Database and relaxing it with the learned potential PET-OMat"}, "values": {"largest_r_pm_per_V": 2.47, "largest_n3r_pm_per_V": 19.7, "largest_n3r_over_the_permittivity_along_the_field_pm_per_V": 0.97, "of_the_largest_r": {"light_polarised": "along a", "field": "along c", "electrons_part_pm_per_V": 0.32, "ions_part_pm_per_V": 2.15, "clamped_permittivity_along_the_field": 20.3, "vibrations_that_give_most": [{"frequency_cm-1": 187, "part_pm_per_V": 2.28, "kinetic_energy": "90% on Sc"}, {"frequency_cm-1": 830, "part_pm_per_V": -0.71, "kinetic_energy": "66% on O and 31% on V"}, {"frequency_cm-1": 238, "part_pm_per_V": 0.54, "kinetic_energy": "53% on Sc and 41% on O"}]}, "r_pm_per_V": {"r13": -2.47, "r51": 0.31}, "electrons_parts_pm_per_V": {"r13": -0.32, "r51": -0.27}, "ions_parts_pm_per_V": {"r13": -2.15, "r51": 0.57}, "refractive_indices_for_light_polarised": {"across c": 1.997, "along c": 2.179}}, "ground_state": {"method": "r²SCAN", "program": "dft", "energy_above_hull_meV_per_atom": 1, "magnetic_order": "none"}, "notes_on_the_results": {"notes": ["The electrons' response keeps r²SCAN's own gap, which is about 3.6 eV on its k-mesh, though a mesh can miss the band edges. The cell is clamped, as above its acoustic resonances, so the part that a piezoelectric strain adds is left out.", "The product n³r is largest for about the same light and field as r.", "The ratio of n³r to the clamped permittivity along the field is largest for about the same light and field as r."]}, "run_times": {"this_property": ["r²SCAN DFPT Raman tensors and χ⁽²⁾ with their ground state (12 atoms, 3×3×3 k-mesh, 4×4×4 k-mesh for the density and further k-points of its own for the field's response): 26 s on 16 vCPUs (AMD EPYC).", "r²SCAN DFPT Γ-point phonons, permittivity and Born charges with their ground state (12 atoms, 4×4×4 k-mesh, further k-points of its own for the field's response): 20 s on 16 vCPUs (AMD EPYC).", "Together these used 12 vCPU-minutes."]}}